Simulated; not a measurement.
{"formula": "AgPd4O8", "space_group": "C2/m", "property": "band gap", "method": {"name": "HSE06, without phonons or spin–orbit coupling", "program": "dft", "known_error": "We have no test on such magnets, and in our tests on 44 magnetic insulators of 3d metals HSE06 missed the measured gap by 0.7 eV on average."}, "notes": ["HSE06's band edges were sought on its k-mesh, at points where the ground state's bands lie at or near their edges, and where its own levels pointed to a narrower gap. So a place that symmetry doesn't fix is usually taken from those bands, and is only rough.", "Coordinates of k are in the reciprocal axes of the conventional cell.", "The remaining notes are on the crystal's structure and ground state.", "Without a U, r²SCAN can turn an insulating oxide or halide with moments into a metal.", "r²SCAN can give a metal moments that are too large, or that the real one lacks, and can choose the wrong order."], "caution": "Some of these results are doubtful; see the notes after them.", "values": {"band_gap_eV": 0.14, "gap_type": "indirect", "valence_top_at": "Γ", "conduction_bottom_at": "zone-boundary point k = (1, 0, −0.5)", "least_direct_gap_eV": 0.74, "least_direct_gap_at": "near k = (0.4, 0.4, −0.28)", "sizes_of_the_largest_moments_within_atomic_spheres_μB": {"Pd": 0.55, "O": 0.17}}, "structure": {"cell": {"a": 10.739, "b": 6.081, "c": 5.76, "beta": 105.77}, "sites": [["Ag", "2a", 0, 0, 0], ["Pd", "4h", 0, 0.2516, 0.5], ["Pd", "4i", 0.2516, 0, 0.5081], ["O", "4i", 0.1007, 0, 0.6921], ["O", "4i", 0.3956, 0, 0.3184], ["O", "8j", 0.1369, 0.2435, 0.3226]], "relaxed_in": "r²SCAN", "starting_structure": "a calculated one from the Alexandria database"}, "ground_state": {"method": "r²SCAN", "program": "dft", "energy_above_hull_meV_per_atom": 94, "band_gap_eV": 0.0, "magnetic_order": "antiferromagnetic", "kind_of_order_is_decided_in_this_method": false}, "notes_on_the_results": {"notes": ["HSE06's run for the gap ends with other moments than the ground state's: the net moment per formula unit goes from 0.00 to 1.00 μB.", "HSE06 can hold up moments and open a false gap in a compound of a 4d or 5d metal that is really a metal, as many ruthenates and molybdates are.", "The remaining notes are on the crystal's structure and ground state.", "The crystal's relaxation moved far from the starting structure.", "The magnetic order is undecided, since the lowest states are too close to rank with confidence.", "The ground state's Fermi level lies about 0.4 eV above a gap of about 0.6 eV, with 1 electron between them for every 13 atoms."]}, "run_times": {"this_property": ["HSE06 single point with band energies, 2 runs (13 atoms, 100 k-points, spin-polarised): 18 min (bands at 14 k-points) and 31 min (bands at 7 k-points) on 16 vCPUs.", "PBEsol+U single point, 6 runs (13 atoms, 18 k-points, spin-polarised): 11 to 13 s each on 4 vCPUs (Intel Xeon), summing to 72 s.", "PBEsol+U search for the lowest filling of the orbitals (13 atoms, 18 k-points, spin-polarised, light settings): 43 s on 4 vCPUs (Intel Xeon).", "HSE06 single point with band energies (13 atoms, 100 k-points, bands at 7 k-points, spin-polarised): 95 s on 16 vCPUs (AMD EPYC).", "Together these used 14 vCPU-hours."]}}